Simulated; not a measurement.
{"molecule": "W(PF3)4", "what": "How tetrakis(trifluorophosphine)tungsten ionises, takes up an electron and breaks into ions, in the gas", "formula": "F12P4W", "ligands": {"PF3": "trifluorophosphine"}, "about": "Each species is calculated as one molecule in vacuum, in its lowest form found. Molecules are chosen to fill series, and some have never been made.", "series": ["The ions of M(PF3)4, in the gas", "The ions of W(PF3)ₙ, in the gas", "Ions by the loss of PF3 from M(PF3)4, in the gas", "Ions by the loss of PF3 from W(PF3)ₙ, in the gas"], "method": {"program": "PySCF 2.15.1, with density fitting. Our own code converges most of its orbitals, by direct minimisation, moves the atoms, and does some of its sums in a faster order.", "structures": "Relaxed in ωB97X-D3(BJ) and def2-TZVP (def2-SVP on C and H past 12 atoms), with core potentials beyond Kr, and with diffuse s and p functions for an anion. Differences of its forces gave the harmonic vibrations. Hirshfeld's charges and spins rest on spherical, spin-restricted Hartree–Fock atoms in their ground configurations, with fractional fillings.", "search": "A neutral's shapes, conformers and spins were searched with the learned potential OrbMol-v2, and then with DFT. Each ion was relaxed in its likely spins, first in def2-SVP, from the neutral's structure, from forms that the potential proposed and, with up to 8 atoms, from stretched and bent ones. It's the lowest form that any start reached, even if its bonds changed. Other isomers weren't searched for, and may lie lower.", "energies": "Differences of single points on those structures, with all electrons and scalar relativity (X2C), in x2c-TZVPPall with diffuse s, p and d functions (on H, x2c-TZVPall with a diffuse s). Each electronic state is the lowest found in ωB97X-D3(BJ), and the other methods start from it. Open shells are unrestricted, and so is a singlet where that was found to lower it. The main method is ωB97M-V, whose VV10 term is added after convergence, and B2GP-PLYP is a double hybrid. Each species has the spin that is lowest in ωB97M-V, unless all three other functionals put another lower. PBE0, and r²SCAN more so, tend to spread a hole or an extra electron too widely, which makes such ions too stable. An anion counts only if it holds its electron, in ωB97M-V and at its own structure, since the energy of one that doesn't depends on the basis.", "shared_terms": "Every method's value includes the same spin–orbit shift, from two-component X2C with Boettger's screening, in a split-valence basis, with 30% exact and 70% non-collinear Slater exchange, whose spin part is scaled where a transition metal's spin would otherwise change. In tests that scaling itself lowered a state by up to 0.14 eV (2% of an ionisation energy), and which states had it isn't recorded. The shift can also miss much of a degenerate level's lowering, which matters most in small radicals of heavy metals. Adiabatic values and thresholds are for 0 K, with the same unscaled zero-point energies. Vertical ones have none. An affinity is positive where the anion lies below the neutral.", "neutrals_whose_search_was_refined_in_PBE0-D3(BJ)_in_dft": ["W(PF3)4", "W(PF3)3", "PF3"]}, "checks_against_measurements": ["On 24 measured vertical ionisation energies of transition metals' compounds (d⁰ and d¹⁰ halides and oxides, metallocenes and two carbonyls), ωB97M-V is off by a mean of 0.22 eV (2.3%), which passes the limit of 5% that was set beforehand, as do its trends. It had no case like this one, so this counts as unchecked.", "On 23 measured adiabatic ionisation energies of transition metals' compounds (small oxides, carbonyls, Cp compounds and three monofluorides), ωB97M-V is off by a mean of 0.22 eV (2.9%), which passes the limit of 5% that was set beforehand, as do its trends. It had no case like this one, so this counts as unchecked.", "On 36 measured adiabatic electron affinities of transition metals' compounds (mostly oxides and carbonyls, with only two halides), ωB97M-V is off by a mean of 0.20 eV (9.8%), which passes the limit of 12% that was set beforehand, as do its trends. It had no case like this one, so this counts as unchecked.", "On 14 measured vertical detachment energies (two thirds of them of metal halides' closed-shell anions), ωB97M-V is off by a mean of 0.13 eV (2.7%), but that is too few to judge. It gave no value for 1 more. Its mean signed error is -2.0%, and its largest is 0.22 eV. Its differences between related molecules are 17% off, and 5 of the 5 that are clearly not zero have the right sign. The other methods' mean errors are PBE0-D3(BJ) 11.1% on 14, r²SCAN-D4 15.0% on 14, B2GP-PLYP-D3(BJ) 5.4% on 14, CCSD(T) 1.2% on 14.", "On 16 measured thresholds of dissociative ionisation (of halomethanes, three hydrides and three carbonyls), ωB97M-V is off by a mean of 0.25 eV (2.1%), which passes the limit of 3% that was set beforehand, as do its trends. It had no case like this one, so this counts as unchecked.", "Vertical affinities and the other thresholds have no check of their own."], "check_of_the_search": "120 of these molecules, of up to 25 atoms, were drawn at random and calculated again from other starts, with twice the search. Of 63 main-group ones, 59 kept their ionisation energies and adiabatic affinity within 0.05 eV (about 0.5% of an ionisation energy), and in 1 a value changed by over 0.2 eV or only one search found the ion. Of 57 with a transition metal, 54 kept their ionisation energies and adiabatic affinity within 0.05 eV (about 0.5% of an ionisation energy), and in none a value changed by over 0.2 eV or only one search found the ion.", "check_in_a_second_code": "Psi4 1.11 repeated ωB97M-V's single points for 56 small molecules drawn at random, from its own first guess and with no search for the electronic state. Of 99 adiabatic ionisation energies and affinities, 88 agree within 0.02 eV (about 0.2% of an ionisation energy, or 1% of an affinity), and 9 differ by over 0.1 eV. In 8 of those Psi4's total energies are the higher, as they would be if it stopped in a higher state. The median difference is 0.3 meV. ", "ionisation": {"vertical_ionisation_energy": {"eV": {"ωB97M-V": 8.67, "PBE0-D3(BJ)": 8.78, "r²SCAN-D4": 8.7, "B2GP-PLYP-D3(BJ)": 9.0}, "agreement": "They agree on its sign, and span 0.33 eV (4% of ωB97M-V's).", "of_which_eV": {"spin–orbit": -0.08}}, "adiabatic_ionisation_energy": {"eV": {"ωB97M-V": 8.07, "PBE0-D3(BJ)": 8.21, "r²SCAN-D4": 8.21, "B2GP-PLYP-D3(BJ)": 8.4}, "agreement": "They agree on its sign, and span 0.33 eV (4% of ωB97M-V's).", "of_which_eV": {"zero-point": 0.01, "spin–orbit": -0.02}}, "the_ion's_relaxation_from_the_neutral's_structure_in_ωB97M-V_eV": -0.67, "the_orbital_that_is_emptied_in_ωB97M-V": {"percent_on": {"W 5d": 73, "P 3p": 12, "F 2p": 8, "beyond the free atoms' filled and partly filled shells": 5}, "rms_radius_Å": 1.6, "without_that_electron_it_is_a": "doublet"}}, "attachment": {"vertical_electron_affinity": {"eV": {"ωB97M-V": 2.19, "PBE0-D3(BJ)": 2.26, "r²SCAN-D4": 2.24, "B2GP-PLYP-D3(BJ)": 2.29}, "agreement": "They agree on its sign, and span 0.10 eV (5% of ωB97M-V's).", "of_which_eV": {"spin–orbit": 0.03}}, "adiabatic_electron_affinity": {"eV": {"ωB97M-V": 2.55, "PBE0-D3(BJ)": 2.61, "r²SCAN-D4": 2.65, "B2GP-PLYP-D3(BJ)": 2.62}, "agreement": "They agree on its sign, and span 0.10 eV (4% of ωB97M-V's).", "of_which_eV": {"zero-point": 0.05, "spin–orbit": 0.02}}, "anion's_vertical_detachment_energy": {"eV": {"ωB97M-V": 2.87, "PBE0-D3(BJ)": 2.94, "r²SCAN-D4": 2.9, "B2GP-PLYP-D3(BJ)": 2.97}, "agreement": "They agree on its sign, and span 0.10 eV (3% of ωB97M-V's).", "of_which_eV": {"spin–orbit": 0.02}}, "the_ion's_relaxation_from_the_neutral's_structure_in_ωB97M-V_eV": -0.31, "the_extra_electron's_orbital_in_the_relaxed_anion_in_ωB97M-V": {"percent_on": {"P 3p": 30, "W 5d": 24, "W 6s": 20, "F 2p": 6, "P 3s": 6, "beyond the free atoms' filled and partly filled shells": 13}, "rms_radius_Å": 2.0, "without_that_electron_it_is_a": "singlet"}}, "breaking": {"a_threshold_is": "The least energy that an electron has to bring, for two parts at rest in their lowest forms. An ion can appear later than that, since no barrier or rate of breaking is calculated, and attachment happens only at the molecule's resonances, which aren't calculated either. A negative threshold means that the step gives out energy. To break a bond into neutrals or an ion pair, an electron usually has to excite the molecule first, which can take several eV more than the energy given. Only the breaks that are listed were calculated, and another, such as one within a ligand or the loss of H2 or HX, may need less.", "breaks": [{"parts": [{"species": "W(PF3)3", "name": "tris(trifluorophosphine)tungsten", "spins": {"W(PF3)3": "singlet", "W(PF3)3⁺": "doublet", "W(PF3)3⁻": "doublet"}, "in_ωB97M-V_eV": {"adiabatic ionisation energy": 7.97, "adiabatic electron affinity": 2.2}}, {"species": "PF3", "name": "phosphorus trifluoride", "spins": {"PF3": "singlet", "PF3⁺": "doublet", "PF3⁻": "doublet"}, "in_ωB97M-V_eV": {"adiabatic ionisation energy": 11.4, "adiabatic electron affinity": -0.36}}], "thresholds": [{"bond dissociation energy at 0 K": "W(PF3)4 → W(PF3)3 + PF3", "eV": {"ωB97M-V": 1.76, "PBE0-D3(BJ)": 1.9, "r²SCAN-D4": 1.91, "B2GP-PLYP-D3(BJ)": 1.95}, "agreement": "They agree on its sign, and span 0.19 eV (11% of ωB97M-V's).", "of_which_eV": {"zero-point": -0.05, "spin–orbit": 0.0}}, {"dissociative ionisation": "e⁻ + W(PF3)4 → W(PF3)3⁺ + PF3 + 2 e⁻", "eV": {"ωB97M-V": 9.74, "PBE0-D3(BJ)": 10.04, "r²SCAN-D4": 10.03, "B2GP-PLYP-D3(BJ)": 10.25}, "agreement": "They agree on its sign, and span 0.51 eV (5% of ωB97M-V's).", "of_which_eV": {"zero-point": -0.05, "spin–orbit": -0.03}, "dissociation_energy_of_W(PF3)4⁺_into_these_in_ωB97M-V_eV": 1.66}, {"dissociative ionisation": "e⁻ + W(PF3)4 → W(PF3)3 + PF3⁺ + 2 e⁻", "eV": {"ωB97M-V": 13.16, "PBE0-D3(BJ)": 13.08, "r²SCAN-D4": 12.93, "B2GP-PLYP-D3(BJ)": 13.2}, "agreement": "They agree on its sign, and span 0.27 eV (2% of ωB97M-V's).", "of_which_eV": {"zero-point": -0.02, "spin–orbit": 0.0}, "dissociation_energy_of_W(PF3)4⁺_into_these_in_ωB97M-V_eV": 5.09}, {"dissociative attachment": "e⁻ + W(PF3)4 → W(PF3)3⁻ + PF3", "eV": {"ωB97M-V": -0.43, "PBE0-D3(BJ)": -0.37, "r²SCAN-D4": -0.41, "B2GP-PLYP-D3(BJ)": -0.35}, "agreement": "They agree on its sign, and span 0.08 eV (19% of ωB97M-V's).", "of_which_eV": {"zero-point": -0.09, "spin–orbit": -0.06}, "dissociation_energy_of_W(PF3)4⁻_into_these_in_ωB97M-V_eV": 2.11}, {"dissociative attachment": "e⁻ + W(PF3)4 → W(PF3)3 + PF3⁻", "eV": {"ωB97M-V": 2.13, "PBE0-D3(BJ)": 2.11, "r²SCAN-D4": 2.08, "B2GP-PLYP-D3(BJ)": 2.29}, "agreement": "They agree on its sign, and span 0.21 eV (10% of ωB97M-V's).", "of_which_eV": {"zero-point": -0.14, "spin–orbit": 0.0}, "dissociation_energy_of_W(PF3)4⁻_into_these_in_ωB97M-V_eV": 4.68}, {"ion pair": "e⁻ + W(PF3)4 → W(PF3)3⁺ + PF3⁻ + e⁻", "eV": {"ωB97M-V": 10.1, "PBE0-D3(BJ)": 10.24, "r²SCAN-D4": 10.2, "B2GP-PLYP-D3(BJ)": 10.6}, "agreement": "They agree on its sign, and span 0.50 eV (5% of ωB97M-V's).", "of_which_eV": {"zero-point": -0.13, "spin–orbit": -0.03}}]}], "notes": ["In ωB97M-V the lowest dissociative ionisation here is e⁻ + W(PF3)4 → W(PF3)3⁺ + PF3 + 2 e⁻, at 9.74 eV. It's the lowest in the other methods too.", "In ωB97M-V the lowest dissociative attachment here is e⁻ + W(PF3)4 → W(PF3)3⁻ + PF3, at -0.43 eV. It's the lowest in the other methods too."]}, "structures": [{"species": "W(PF3)4", "spin": "singlet", "in_ωB97X-D3(BJ)": {"parts": [{"part": "W", "count": 1, "Hirshfeld_charge_e": 0.03}, {"part": "PF3", "count": 2, "distances_Å": {"W–P": 2.338}, "Hirshfeld_charge_e": 0.05}, {"part": "PF3", "count": 2, "distances_Å": {"W–P": 2.215}, "Hirshfeld_charge_e": -0.06}], "angles_degrees": {"P–W–P": [88, 90, 180]}, "zero_point_energy_eV": 1.19, "atoms_Å": "W 0.000 0.000 0.000; F -1.627 2.937 -0.533; P -1.788 1.505 0.045; F -2.416 1.898 1.429; F -3.119 1.123 -0.692; F 1.123 3.117 0.123; P 1.388 1.633 0.559; F 2.900 1.594 0.139; F 1.633 1.934 2.089; F 1.812 0.460 -2.739; P 0.372 0.526 -2.119; F -0.351 -0.307 -3.249; F 0.003 1.945 -2.680; F 3.127 -1.109 -0.751; P 1.795 -1.499 -0.056; F 1.591 -2.896 -0.742; F 2.398 -2.013 1.298"}}, {"species": "W(PF3)4⁺", "spin": "doublet", "⟨S²⟩_in_ωB97M-V": 0.75, "spins_relaxed": ["doublet", "quartet"], "starts_relaxed": {"by the learned potential": 32, "by DFT": 6}, "in_ωB97X-D3(BJ)": {"parts": [{"part": "W", "count": 1, "Hirshfeld_charge_e": 0.2, "Hirshfeld_spin": 0.73}, {"part": "PF3", "count": 2, "distances_Å": {"W–P": 2.389}, "Hirshfeld_charge_e": 0.19, "Hirshfeld_spin": 0.02}, {"part": "PF3", "count": 2, "distances_Å": {"W–P": 2.299}, "Hirshfeld_charge_e": 0.21, "Hirshfeld_spin": 0.11}], "angles_degrees": {"P–W–P": [86, 88, 89, 93, 178]}, "zero_point_energy_eV": 1.202, "atoms_Å": "W 0.000 0.000 0.000; F -1.223 3.027 -0.903; P -1.617 1.754 -0.123; F -2.089 2.387 1.208; F -2.977 1.430 -0.785; F 1.841 2.655 -0.811; P 1.755 1.475 0.182; F 3.219 0.995 0.111; F 1.754 2.215 1.539; F 1.702 0.333 -2.837; P 0.271 0.191 -2.274; F -0.238 -1.054 -3.037; F -0.416 1.319 -3.072; F 2.837 -1.705 -0.722; P 1.569 -1.794 0.153; F 1.067 -3.204 -0.242; F 2.200 -2.089 1.534"}}, {"species": "W(PF3)4⁻", "spin": "doublet", "⟨S²⟩_in_ωB97M-V": 0.75, "spins_relaxed": ["doublet", "quartet"], "starts_relaxed": {"by the learned potential": 32, "by DFT": 6}, "in_ωB97X-D3(BJ)": {"parts": [{"part": "W", "count": 1, "Hirshfeld_charge_e": -0.24, "Hirshfeld_spin": 0.59}, {"part": "PF3", "count": 2, "distances_Å": {"W–P": 2.301}, "Hirshfeld_charge_e": -0.17, "Hirshfeld_spin": 0.2}, {"part": "PF3", "count": 2, "distances_Å": {"W–P": 2.209}, "Hirshfeld_charge_e": -0.21, "Hirshfeld_spin": 0.01}], "angles_degrees": {"P–W–P": [85, 93, 173]}, "zero_point_energy_eV": 1.14, "atoms_Å": "W 0.000 0.000 0.000; F -1.835 2.816 -0.545; P -1.846 1.371 0.101; F -2.437 1.858 1.493; F -3.228 0.949 -0.561; F 1.107 3.164 0.111; P 1.382 1.648 0.504; F 2.908 1.674 0.061; F 1.699 1.980 2.040; F 1.873 0.463 -2.744; P 0.423 0.549 -2.098; F -0.287 -0.255 -3.289; F 0.094 1.979 -2.710; F 3.094 -1.283 -0.608; P 1.681 -1.572 0.043; F 1.506 -2.988 -0.656; F 2.281 -2.106 1.415"}}], "run_times": ["ωB97X-D3(BJ) relaxations of a neutral species, with its vibrations, and its single points in four functionals and with spin–orbit coupling, and its ions at that structure, its Hartree–Fock orbitals and its dipole in small fields, in PySCF (17 atoms): 3,854 s on 32 vCPUs (AMD EPYC).", "search over the ions' shapes, conformers and spins, with the learned potential OrbMol-v2, 3 runs (4 to 17 atoms): 19 to 100 s each on 4 vCPUs (AMD EPYC).", "ωB97X-D3(BJ) relaxations of a cation, with its vibrations, and its single points in four functionals and with spin–orbit coupling, in PySCF (17 atoms): 3,741 s on 32 vCPUs (Intel Xeon).", "ωB97X-D3(BJ) relaxations of an anion, with its vibrations, and its single points in four functionals and with spin–orbit coupling, in PySCF (17 atoms): 5,875 s on 32 vCPUs (AMD EPYC).", "ωB97X-D3(BJ) relaxations of a neutral species, with its vibrations, and its single points in four functionals and with spin–orbit coupling, and its ions at that structure, its Hartree–Fock orbitals and its dipole in small fields, in PySCF (13 atoms): 1,705 s on 16 vCPUs (AMD EPYC).", "ωB97X-D3(BJ) relaxations of a cation, with its vibrations, and its single points in four functionals and with spin–orbit coupling, in PySCF (13 atoms): 2,785 s on 16 vCPUs (AMD EPYC).", "ωB97X-D3(BJ) relaxations of an anion, with its vibrations, and its single points in four functionals and with spin–orbit coupling, in PySCF (13 atoms): 3,592 s on 16 vCPUs (AMD EPYC).", "ωB97X-D3(BJ) relaxations of a neutral species, with its vibrations, and its single points in four functionals and with spin–orbit coupling, and its ions at that structure, its Hartree–Fock orbitals and its dipole in small fields, in PySCF (4 atoms): 63 s on 4 vCPUs (AMD EPYC).", "ωB97X-D3(BJ) relaxations of a cation, with its vibrations, and its single points in four functionals and with spin–orbit coupling, in PySCF (4 atoms): 135 s on 4 vCPUs (AMD EPYC).", "ωB97X-D3(BJ) relaxations of an anion, with its vibrations, and its single points in four functionals and with spin–orbit coupling, in PySCF (4 atoms): 226 s on 4 vCPUs (AMD EPYC)."]}